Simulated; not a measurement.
{"material": "amorphous SiO₂/largely crystalline HfO₂ with an oxide layer of 50% Ce and 50% W", "family": "dipole layers between amorphous silica and largely crystalline hafnia", "design": {"dopant": "Ce", "codopant": "W", "share": 50}, "added_cations_1e14_per_cm2": {"Ce": 3.63, "W": 3.63}, "method": "Learned potentials made this structure. NEP89 quenched the two films, and PET-MAD relaxed them, and then, with every mass set to 25 u, melted the middle of the stack at 5000 K, held it at 3200 K for 4.5 ps, cooled it to 1400 K in 9 ps and then to 100 K, and relaxed it. r²SCAN at 500 eV (PAW, Γ point, dipole correction) then relaxed it for up to 12 steps, towards 0.12 eV/Å. Atoms tagged 0 stayed where the potentials put them, and those tagged 2 moved as one body. The undoped stacks' and crystalline oxides' values were calculated beforehand in the DFT code, with the same PAW files. A threshold shift is the vacuum step of a blank, which is the same stack with a layer of HfO₂, less this stack's.", "check_against_measurements": "This method missed its check: for six elements, differences between mean shifts were 0.32 V off, where 0.25 was allowed and predicting no change gives 0.44. That supports a large change's direction, and not its size. The other quantities are unchecked. No measured shift was compared for Ce. No measured shift was compared for W.", "limits": "There is no silicon channel, gate metal or fixed charge, and the layer was put at the interface by hand. The potentials have no explicit long-range electrostatics. PET-MAD's energies favour large dipoles more than r²SCAN's do, so it probably exaggerates differences between layers. The slab's free faces can set its gap. The melt's height is fixed by an assumed volume for each oxide, which the added thickness mostly repeats.", "note": "This is one small glass. Its step scatters from glass to glass by 0.6 to 1.2 V, depending on the layer, so only the mean of many is a prediction. A state's shares are as the DFT code divides it among the atoms, and another division would give other shares.", "zero_of_the_shifts": "The blank only adds HfO₂ to HfO₂, which should shift nothing, yet its vacuum step lies 0.26 ± 0.05 V from that of the stack with no layer, for an unknown cause. So the zero of these shifts is unsure by about that much, and those from the blank were mostly more negative than the measured ones.", "threshold_shift_of_all_cells_V": {"mean": -0.465, "standard_error": 0.059, "cells": 124, "mean_from_the_stack_with_no_layer": -0.196}, "r2SCAN": {"vacuum_step_hafnia_less_silica_eV": -0.216, "slab_gap_eV": 0.587, "highest_filled_state_shares": {"O": 0.95, "Si": 0.0, "Hf": 0.05, "Ce": 0.0, "W": 0.0}, "lowest_empty_state_shares": {"O": 0.04, "Si": 0.0, "Hf": 0.0, "Ce": 0.95, "W": 0.0}, "threshold_shift_V": -0.331, "largest_force_left_eV_per_angstrom": 0.094, "dopants": {"Ce": {"effective_coordination_number": 4.7, "oxygen_bond_angstrom": 2.2, "share_of_its_oxygens_on_Si": 0.35, "share_of_its_oxygens_on_Hf": 0.3}, "W": {"effective_coordination_number": 5.37, "oxygen_bond_angstrom": 1.896, "share_of_its_oxygens_on_Si": 0.04, "share_of_its_oxygens_on_Hf": 0.67}}, "Si_O_Si_bridges": 44, "oxygens_on_one_Si": 8, "O_O_bonds": 0}, "structure_from_the_learned_potentials": {"cell_angstrom": [10.5, 10.5, 30.0], "elements": "O O Si Si O O O O O Si O O O Si Si Si O O Si O Si O O Si O Si O Si O O O O O O O Si Si O Si O Si Si Si O O O Si Si O Si O O O O Si O O Si O O O O O O Si O O O O O Si O Hf O O O O Hf Hf Hf O O O O O Hf O Hf O Hf O O O O Hf Hf O O Hf O O O Hf Hf Hf O O O O Hf O O Hf O O Hf Hf O O O O O O O O Hf O Hf O O O O Hf O O O Hf Hf O Hf O O Hf O O Ce O O Ce O O Ce O Ce O O O O O O O O W O W O W O W O O O", "tags": "0101110001010011111010110011101101100000001000010100000110111011010100112212122211112121211122221212111212221122211211221221111211121221222112121111111111111111111111111111", "positions_angstrom": [[4.548, 9.423, 6.226], [9.641, 3.557, 9.353], [1.286, 8.733, 8.835], [2.469, 1.607, 9.095], [3.619, 2.477, 14.616], [5.488, 9.921, 11.096], [8.358, 1.677, 8.396], [8.595, 7.397, 7.689], [8.01, 4.345, 7.501], [4.188, 6.304, 10.269], [7.079, 8.586, 5.736], [1.798, 0.943, 12.149], [4.397, 6.359, 8.612], [4.321, 5.8, 7.116], [4.916, 8.645, 11.867], [2.87, 9.106, 14.078], [8.841, 8.581, 10.121], [8.956, 4.326, 11.934], [9.597, 4.673, 10.504], [0.946, 1.65, 8.378], [9.337, 7.345, 9.146], [2.76, 8.645, 8.147], [6.026, 1.387, 9.677], [2.742, 2.19, 11.727], [8.089, 6.135, 5.51], [7.242, 4.876, 6.156], [5.993, 7.63, 12.541], [4.817, 0.759, 10.524], [1.775, 8.971, 12.889], [6.336, 0.711, 5.254], [4.052, 7.858, 10.769], [2.902, 5.65, 10.985], [6.229, 2.314, 7.293], [4.386, 5.851, 13.718], [2.386, 3.552, 12.529], [0.662, 1.818, 6.767], [0.393, 9.435, 6.16], [3.767, 2.085, 8.228], [6.037, 2.273, 5.696], [2.039, 2.406, 6.191], [8.977, 3.139, 7.965], [6.831, 1.205, 8.294], [1.15, 9.987, 11.796], [0.237, 0.528, 5.861], [6.647, 10.227, 7.673], [4.456, 2.57, 5.555], [3.451, 2.866, 6.81], [8.942, 8.891, 11.742], [1.895, 8.942, 5.718], [1.756, 5.009, 11.928], [9.952, 2.892, 6.682], [6.951, 3.549, 5.184], [3.434, 4.455, 7.092], [9.718, 8.455, 5.567], [8.378, 7.651, 6.102], [3.377, 0.395, 9.789], [2.249, 2.673, 10.264], [3.227, 8.516, 6.573], [8.508, 10.497, 17.58], [0.643, 4.937, 10.8], [10.068, 10.041, 11.988], [3.613, 6.975, 6.246], [4.317, 1.785, 11.704], [5.403, 5.608, 11.119], [6.135, 9.835, 6.175], [8.888, 5.98, 9.857], [0.512, 7.299, 9.011], [7.71, 9.556, 12.573], [0.296, 9.447, 7.773], [5.799, 5.492, 6.55], [5.648, 5.988, 12.715], [1.363, 9.476, 10.264], [1.529, 0.163, 23.286], [5.363, 8.918, 22.807], [8.74, 7.599, 17.437], [0.16, 0.167, 24.759], [8.934, 1.591, 20.344], [9.366, 1.913, 24.387], [1.528, 7.164, 23.285], [9.366, 8.912, 24.389], [6.386, 9.09, 19.156], [4.298, 9.288, 13.245], [4.673, 2.669, 17.168], [5.824, 7.798, 15.717], [5.409, 7.166, 24.765], [8.126, 3.447, 19.692], [8.22, 0.163, 24.815], [3.491, 5.171, 21.014], [2.64, 1.913, 23.003], [0.251, 5.406, 20.451], [4.225, 0.393, 20.29], [8.161, 7.735, 14.923], [0.161, 7.166, 24.76], [8.22, 3.664, 24.814], [4.113, 8.912, 24.39], [6.777, 7.164, 23.291], [7.066, 4.271, 18.248], [0.113, 5.419, 22.802], [2.377, 0.034, 19.279], [7.888, 1.914, 23.003], [6.669, 1.839, 19.094], [3.475, 7.068, 17.655], [4.124, 6.409, 15.708], [1.528, 3.664, 23.286], [5.134, 8.911, 20.68], [8.22, 7.163, 24.816], [5.409, 0.165, 24.764], [7.889, 5.414, 23.002], [1.528, 0.343, 21.184], [5.391, 1.956, 20.669], [7.891, 8.913, 23.003], [5.409, 3.665, 24.765], [4.112, 5.413, 24.392], [1.565, 3.852, 21.252], [6.826, 3.498, 21.188], [4.113, 1.912, 24.392], [7.773, 0.122, 19.47], [6.613, 7.436, 21.163], [0.114, 8.918, 22.803], [5.362, 5.418, 22.808], [3.129, 8.767, 20.053], [0.16, 3.665, 24.758], [2.968, 3.664, 24.814], [2.428, 5.189, 19.174], [0.343, 0.381, 18.933], [0.438, 1.906, 20.516], [4.274, 3.562, 20.042], [6.778, 0.162, 23.292], [4.243, 6.76, 20.192], [8.74, 5.667, 20.186], [1.836, 6.675, 21.092], [2.968, 0.163, 24.814], [10.128, 9.172, 17.979], [0.113, 1.918, 22.801], [2.642, 8.914, 22.999], [3.483, 0.275, 17.538], [9.365, 5.413, 24.388], [6.777, 3.664, 23.291], [5.362, 1.919, 22.808], [3.075, 3.482, 18.155], [2.928, 4.846, 16.343], [2.967, 7.163, 24.813], [7.743, 7.335, 19.528], [2.64, 5.414, 23.001], [2.771, 10.478, 14.938], [6.802, 9.407, 14.439], [9.006, 8.933, 19.716], [10.179, 3.671, 19.585], [1.857, 3.604, 14.902], [10.443, 2.348, 15.076], [6.576, 6.699, 18.042], [9.055, 5.751, 13.537], [2.168, 2.366, 16.664], [6.712, 3.345, 16.565], [8.787, 2.514, 17.206], [6.566, 0.143, 21.206], [9.354, 7.465, 12.405], [8.362, 5.268, 15.826], [0.567, 6.817, 18.952], [1.653, 8.824, 18.194], [8.085, 0.882, 14.976], [2.915, 7.845, 15.024], [3.791, 1.164, 15.993], [1.089, 5.429, 13.36], [2.443, 7.27, 19.086], [0.018, 10.233, 16.191], [9.43, 1.204, 16.079], [6.965, 5.36, 13.351], [7.365, 6.725, 16.375], [2.14, 2.145, 19.267], [5.431, 0.604, 15.543], [5.871, 5.324, 16.06]]}, "structure_after_r2SCAN": {"cell_angstrom": [10.5, 10.5, 30.0], "elements": "O O Si Si O O O O O Si O O O Si Si Si O O Si O Si O O Si O Si O Si O O O O O O O Si Si O Si O Si Si Si O O O Si Si O Si O O O O Si O O Si O O O O O O Si O O O O O Si O Hf O O O O Hf Hf Hf O O O O O Hf O Hf O Hf O O O O Hf Hf O O Hf O O O Hf Hf Hf O O O O Hf O O Hf O O Hf Hf O O O O O O O O Hf O Hf O O O O Hf O O O Hf Hf O Hf O O Hf O O Ce O O Ce O O Ce O Ce O O O O O O O O W O W O W O W O O O", "tags": "0101110001010011111010110011101101100000001000010100000110111011010100112212122211112121211122221212111212221122211211221221111211121221222112121111111111111111111111111111", "positions_angstrom": [[4.548, 9.423, 6.226], [9.678, 3.573, 9.33], [1.286, 8.733, 8.835], [2.468, 1.605, 9.093], [3.695, 2.422, 14.451], [5.471, 9.906, 11.063], [8.358, 1.677, 8.396], [8.595, 7.397, 7.689], [8.01, 4.345, 7.501], [4.247, 6.262, 10.254], [7.079, 8.586, 5.736], [1.872, 0.899, 12.171], [4.397, 6.359, 8.612], [4.321, 5.8, 7.116], [4.949, 8.609, 11.824], [2.922, 9.036, 14.071], [8.861, 8.63, 10.044], [9.1, 4.305, 11.933], [9.66, 4.685, 10.48], [0.946, 1.65, 8.378], [9.346, 7.347, 9.137], [2.76, 8.645, 8.147], [6.031, 1.388, 9.672], [2.766, 2.166, 11.733], [8.089, 6.135, 5.51], [7.242, 4.876, 6.156], [6.086, 7.629, 12.455], [4.818, 0.753, 10.504], [1.771, 8.954, 12.929], [6.336, 0.711, 5.254], [4.062, 7.801, 10.769], [3.012, 5.542, 10.984], [6.229, 2.314, 7.293], [4.541, 5.814, 13.622], [2.365, 3.523, 12.518], [0.662, 1.818, 6.767], [0.393, 9.435, 6.16], [3.767, 2.085, 8.228], [6.037, 2.273, 5.696], [2.039, 2.406, 6.191], [8.977, 3.139, 7.965], [6.831, 1.205, 8.294], [1.185, 9.969, 11.809], [0.237, 0.528, 5.861], [6.647, 10.227, 7.673], [4.456, 2.57, 5.555], [3.451, 2.866, 6.81], [8.996, 8.949, 11.653], [1.895, 8.942, 5.718], [1.804, 4.989, 11.895], [9.952, 2.892, 6.682], [6.951, 3.549, 5.184], [3.434, 4.455, 7.092], [9.718, 8.455, 5.567], [8.378, 7.651, 6.102], [3.379, 0.388, 9.771], [2.236, 2.643, 10.279], [3.227, 8.516, 6.573], [8.86, 10.402, 17.46], [0.706, 5.01, 10.744], [10.1, 10.111, 11.937], [3.613, 6.975, 6.246], [4.345, 1.796, 11.673], [5.523, 5.6, 11.032], [6.135, 9.835, 6.175], [8.905, 5.988, 9.872], [0.512, 7.299, 9.011], [7.72, 9.577, 12.427], [0.296, 9.447, 7.773], [5.799, 5.492, 6.55], [5.794, 5.981, 12.619], [1.398, 9.442, 10.28], [1.882, 0.187, 23.138], [5.717, 8.942, 22.659], [8.974, 7.531, 17.302], [0.513, 0.191, 24.611], [9.299, 1.612, 20.202], [9.719, 1.937, 24.238], [1.881, 7.187, 23.137], [9.719, 8.936, 24.241], [6.741, 9.102, 19.024], [4.328, 9.198, 13.21], [4.944, 2.684, 16.961], [5.978, 7.768, 15.665], [5.762, 7.19, 24.617], [8.477, 3.453, 19.534], [8.574, 0.187, 24.666], [3.841, 5.188, 20.877], [2.994, 1.937, 22.854], [0.598, 5.411, 20.287], [4.579, 0.412, 20.147], [8.284, 7.776, 14.827], [0.514, 7.19, 24.612], [8.573, 3.688, 24.665], [4.466, 8.936, 24.242], [7.13, 7.188, 23.143], [7.461, 4.266, 18.046], [0.466, 5.443, 22.654], [2.724, 0.038, 19.153], [8.242, 1.938, 22.855], [7.034, 1.834, 18.94], [3.826, 7.005, 17.554], [4.313, 6.355, 15.601], [1.881, 3.688, 23.137], [5.493, 8.943, 20.549], [8.573, 7.186, 24.668], [5.762, 0.189, 24.616], [8.242, 5.438, 22.854], [1.882, 0.371, 21.033], [5.756, 1.968, 20.516], [8.244, 8.937, 22.855], [5.762, 3.689, 24.617], [4.466, 5.437, 24.243], [1.886, 3.852, 21.102], [7.18, 3.513, 21.022], [4.467, 1.936, 24.244], [8.164, 0.107, 19.364], [6.949, 7.444, 21.025], [0.467, 8.942, 22.654], [5.716, 5.442, 22.66], [3.469, 8.774, 19.955], [0.513, 3.689, 24.61], [3.321, 3.688, 24.665], [2.698, 5.199, 19.055], [0.675, 0.295, 18.786], [0.796, 1.94, 20.408], [4.61, 3.571, 19.861], [7.131, 0.186, 23.144], [4.584, 6.757, 20.052], [9.083, 5.65, 20.016], [2.182, 6.68, 20.934], [3.322, 0.187, 24.666], [10.527, 9.043, 17.919], [0.466, 1.942, 22.652], [2.995, 8.938, 22.851], [3.883, 0.286, 17.432], [9.718, 5.437, 24.239], [7.13, 3.688, 23.143], [5.715, 1.943, 22.659], [3.393, 3.496, 18.051], [3.125, 4.802, 16.25], [3.321, 7.187, 24.664], [8.047, 7.309, 19.398], [2.994, 5.438, 22.853], [2.939, 10.412, 14.938], [6.887, 9.381, 14.327], [9.338, 8.879, 19.611], [10.532, 3.68, 19.398], [1.954, 3.556, 14.882], [10.749, 2.098, 14.965], [6.785, 6.672, 17.966], [9.213, 5.827, 13.462], [2.436, 2.31, 16.594], [7.006, 3.297, 16.406], [9.008, 2.368, 16.937], [6.924, 0.166, 21.052], [9.467, 7.544, 12.304], [8.577, 5.295, 15.674], [0.882, 6.929, 18.807], [2.083, 8.836, 18.014], [8.381, 0.617, 14.787], [2.996, 7.745, 14.981], [3.997, 1.157, 15.858], [1.162, 5.448, 13.324], [2.795, 7.301, 18.968], [0.289, 9.985, 16.034], [9.688, 0.946, 15.933], [7.127, 5.392, 13.248], [7.546, 6.717, 16.308], [2.459, 2.139, 19.127], [5.647, 0.64, 15.301], [6.085, 5.292, 15.972]]}, "run_times": ["melt and quench of 2 cells with the learned potential PET-MAD, 64 runs (172 atoms): 3,196 to 5,453 s each on 4 vCPUs (AMD EPYC).", "r²SCAN relaxation, 128 runs (172 atoms): 432 to 8,788 s each on 16 vCPUs (AMD EPYC, Intel Xeon).", "HSE06 single point, 4 runs (172 atoms): 599 to 1,943 s each on 16 vCPUs (AMD EPYC, Intel Xeon)."]}